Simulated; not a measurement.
{"formula": "Pr2CoTiO6", "space_group": "P2_1/c", "property": "dielectric response", "method": {"name": "r²SCAN+U (U = 2.3 eV on Co and 1.4 eV on Ti) finite displacements for the vibrations and the Born charges, by forces and Berry phases, and HSE06 perturbation theory for the electronic permittivity, at 0 K, in its magnetic order", "program": "our DFT code", "known_error": "In our tests of this method on magnetic insulators in which HSE06 gave a value, most of them with a U, the electronic permittivity was typically 5% from the measured one (12 crystals, whose mean errors reached 10%), and the static one typically 7% (15, many measured at room temperature, whose mean errors reached 21%), but no tested crystal had 4f in the core."}, "notes": ["Perturbation theory here doesn't take r²SCAN with spin, so the electronic permittivity is HSE06's, on the same structure.", "The indices and the reflectance, at normal incidence, hold well below the gap and above the vibrations, and the polarisability is by Clausius and Mossotti's relation. A single permittivity is a mean over directions, and the single index and the reflectance follow from the mean electronic permittivity. The principal indices are listed lowest first, and the birefringence is their spread.", "Tensors have x along a and y in the plane of a and b, and a Born tensor is that of the atom at its site's listed position, with a row for each direction of the field. An element's sites are numbered in the structure's order.", "The listed frequencies are harmonic, at Γ and transverse, with each degenerate set given once. Stability away from Γ wasn't calculated.", "The remaining notes are on the crystal's structure and ground state.", "Pr is calculated as trivalent, with its 4f electrons held in the core, so their moment and levels are left out. Its PAW file is pslibrary's, regenerated with an added f projector that was set by agreement with VASP.", "Pr's filled 4f level can really lie above the anions' bands, and narrow the gap greatly.", "In our tests on oxides, the gap in r²SCAN with a U missed measured ones by 0.5 eV on average, and was about as often too wide as too narrow.", "r²SCAN+U can choose the wrong magnetic order, or give one to a crystal that really has none."], "values": {"static_permittivity": 23.9, "electronic_permittivity": 4.8, "ionic_permittivity": 19.1, "refractive_index": 2.19, "principal_refractive_indices": [2.174, 2.201, 2.201], "birefringence": 0.027, "reflectance_below_the_gap": 0.139, "electronic_polarisability_Å3_per_formula_unit": 16.3, "static_permittivity_tensor": [[24.5, 0, 0.6], [0, 24.4, 0], [0.6, 0, 22.9]], "electronic_permittivity_tensor": [[4.84, 0, 0.03], [0, 4.84, 0], [0.03, 0, 4.73]], "born_charges_e": [{"site": "Pr", "mean": 4.12, "tensor": [[4.29, 0.28, 0.13], [0.14, 4.15, 0.04], [-0.08, 0.17, 3.91]]}, {"site": "Co", "mean": 2.38, "tensor": [[2.28, 0.14, -0.13], [0.01, 2.48, -0.04], [0.09, -0.04, 2.38]]}, {"site": "Ti", "mean": 5.51, "tensor": [[5.49, 0.15, -0.01], [0.3, 5.51, -0.2], [0.24, -0.01, 5.52]]}, {"site": "O1", "mean": -2.67, "tensor": [[-3.1, 0.55, -0.15], [0.56, -2.71, 0.09], [-0.21, 0.01, -2.21]]}, {"site": "O2", "mean": -2.7, "tensor": [[-2.59, -0.6, -0.3], [-0.62, -3.28, -0.4], [-0.28, -0.4, -2.22]]}, {"site": "O3", "mean": -2.69, "tensor": [[-2.48, 0.28, 0.39], [0.28, -2.15, 0.18], [0.4, 0.17, -3.44]]}], "infrared_active_frequencies_cm-1": [88, 105, 111, 163, 167, 173, 174, 183, 193, 237, 249, 252, 257, 263, 264, 298, 314, 315, 331, 353, 356, 360, 372, 379, 422, 460, 474, 487, 503, 510, 519, 529, 553], "permittivity_that_each_adds": [0.04, 0.02, 0.14, 0.27, 0.01, 2.05, 1.71, 0.49, 0.63, 1.89, 2.46, 0.01, 0.51, 1.65, 1.25, 0.02, 0.42, 0.09, 0.09, 0.1, 1.15, 1.03, 0.75, 1.31, 0.32, 0.02, 0.01, 0.01, 0.13, 0.08, 0.31, 0.17, 0.0], "other_optical_frequencies_cm-1": [105, 108, 139, 142, 155, 166, 207, 226, 245, 280, 307, 325, 372, 389, 426, 445, 447, 453, 459, 466, 511, 617, 678, 697], "highest_polar_longitudinal_frequency_cm-1": 681}, "structure": {"cell": {"a": 5.504, "b": 5.671, "c": 9.573, "beta": 125.03}, "sites": [["Pr", "4e", 0.2369, 0.0529, 0.7493], ["Co", "2a", 0, 0, 0], ["Ti", "2d", 0.5, 0, 0.5], ["O", "4e", 0.1707, 0.1983, 0.4555], ["O", "4e", 0.2554, 0.7163, 0.4516], ["O", "4e", 0.3459, 0.0251, 0.2583]], "relaxed_in": "r²SCAN+U (U = 2.3 eV on Co and 1.4 eV on Ti)", "starting_structure": "a calculated one from the Open Quantum Materials Database"}, "ground_state": {"method": "r²SCAN+U", "program": "our DFT code", "energy_above_hull_meV_per_atom": 0, "magnetic_order_without_4f_moments": "antiferromagnetic"}, "notes_on_the_results": {"notes": ["Of the 19.1 that the ions add to the mean permittivity, 2.46 comes from the vibration at 249 cm⁻¹ (kinetic energy 50% Co and 48% O), 2.05 from that at 173 cm⁻¹ (36% Pr, 31% O, 22% Co and 10% Ti) and 1.89 from that at 237 cm⁻¹ (60% O, 27% Ti and 12% Co). The lowest vibration that adds 0.1 or more is at 111 cm⁻¹ (82% Pr and 11% Ti), and adds 0.14. The polar vibrations' mean frequency, weighted by what each adds and taken over inverse squares, is 235 cm⁻¹.", "The lowest optical vibration's kinetic energy is 86% Pr, and the highest one's 100% O.", "The structure's symmetry forbids piezoelectricity.", "For comparison, the crystal was relaxed again and calculated wholly in PBEsol, with a U of 3.32 eV on Co. Its volume there is 1.9% smaller. Its gap on the k-mesh is then 2.42 eV. That gives a mean electronic permittivity of 5.86 and a static one of 26.0, with the lowest vibration at 86 cm⁻¹. That relaxation, and any run in PBEsol with phonons or Berry phases, count in this record's times, but not in its values."]}, "run_times": {"this_property": ["Our DFT code, r²SCAN+U finite-difference Γ-point phonons with their ground state (40 atoms, 32 k-points, spin-polarised): 3.0 h on 16 vCPUs (AMD EPYC).", "Our DFT code, r²SCAN+U single point with Berry-phase polarisation, 31 runs (40 atoms, 45 k-points, spin-polarised): 31 s to 2.0 min each on 16 vCPUs, summing to 50 min.", "Our DFT code, HSE06 single point (40 atoms, 12 k-points, spin-polarised): 26 min on 16 vCPUs (AMD EPYC).", "Our DFT code, HSE06 DFPT permittivity and Born charges with their ground state (40 atoms, 12 k-points, spin-polarised): 34 min on 32 vCPUs (AMD EPYC).", "Our DFT code, PBEsol+U single point, 2 runs (40 atoms, 16 k-points, spin-polarised): 29 s to 3.2 min each on 4 vCPUs.", "Our DFT code, PBEsol+U single point (40 atoms, 96 k-points, spin-polarised): 33 s on 16 vCPUs (AMD EPYC).", "Our DFT code, PBEsol+U search for the lowest filling of the orbitals (40 atoms, 9 k-points, spin-polarised, light settings): 6.2 min on 4 vCPUs (Intel Xeon 6975P-C).", "Our DFT code, PBEsol+U relaxation (40 atoms, 16 k-points, spin-polarised, 8 steps): 6.8 min on 4 vCPUs (Intel Xeon Gold 6455B).", "Our DFT code, PBEsol+U single point with band energies (40 atoms, 96 k-points, bands at 62 k-points, spin-polarised): 13 s on one H100 GPU.", "Our DFT code, PBEsol+U single point with band energies, 2 runs (40 atoms, 96 k-points, spin-polarised): 30 s (bands at 10 k-points) and 67 s (bands at 60 k-points) on 16 vCPUs (AMD EPYC).", "Our DFT code, PBEsol+U DFPT Γ-point phonons, permittivity and Born charges with their ground state (40 atoms, 32 k-points, 128-point k-mesh for the field's response in a reduced basis, spin-polarised): 1.8 h on 32 vCPUs (AMD EPYC).", "Together these used 145 vCPU-hours and 13 s of an H100."]}}